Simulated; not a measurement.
{"formula": "Mg5(BO3)3F", "space_group": "Pnma", "property": "point defect", "of": {"defect": "S on F's site"}, "method": {"name": "r²SCAN supercell at one k-point, searched from several starting structures in PBEsol, relaxed in VASP, given its energies by single points in our DFT code, corrected for its size, and set against HSE06's band edges", "program": "VASP 6.6.1 for the supercells' structures, with our DFT code for their energies, our DFT code for the band edges and the permittivity, and pydefect 0.10.1 for the correction", "known_error": "Twenty-four acceptors' levels were 0.26 eV from measured ones on average, and mostly too deep; formation energies were 0.5 eV off for Schottky and Frenkel pairs, nearly all in halides, and a like calculation of neutral oxygen vacancies was 0.8 eV off. All those tests but the oxygen vacancies' had VASP's energies for the supercells, and not our DFT code's. The cells weren't relaxed again in our DFT code, which would usually change the energies only slightly. A capture's relaxation and emission peak are more sensitive to that."}, "notes": ["Charges from +3 to −1 were calculated, in a supercell of 144 atoms whose images lie 9.1 Å apart. There, at one mean-value k-point, away from Γ, VASP relaxed 16 defect structures with PBEsol, and then, with r²SCAN, the best at each charge that the defect held. A relaxation stops, often at its first step in the second functional, once it is predicted to gain under 4 meV more in the first or 8 meV in the second, and that gain is counted. One that runs out of steps may have up to 50 meV left. The size correction (after Kumagai and Oba) uses a static permittivity of 6.5 to 7.2 by axis.", "The remaining notes are on the crystal's structure and ground state.", "The gap in r²SCAN is typically 20 to 30% too narrow, by our tests."], "caution": "Some of these results are doubtful; see the notes after them.", "structure": {"cell": {"a": 10.046, "b": 14.822, "c": 4.528}, "sites": [["Mg", "4c", 0.0808, 0.25, 0.0027], ["Mg", "8d", 0.1312, 0.0571, 0.4996], ["Mg", "8d", 0.1515, 0.6487, 0.4891], ["B", "4c", 0.2223, 0.25, 0.4538], ["B", "8d", 0.0743, 0.576, 0.0354], ["O", "4c", 0.2537, 0.25, 0.7486], ["O", "8d", 0.0079, 0.1352, 0.8112], ["O", "8d", 0.0542, 0.5546, 0.7431], ["O", "8d", 0.1845, 0.5455, 0.194], ["O", "8d", 0.2007, 0.171, 0.2975], ["F", "4c", 0.4427, 0.25, 0.1849]], "relaxed_in": "r²SCAN", "starting_structure": "a calculated one from the Materials Project"}, "values": {"host_band_gap_eV": 7.27, "stable_charges": null, "transition_levels": [{"charges": "+3/+2", "above_valence_band_eV": null, "below_conduction_band_eV": null}, {"charges": "+2/+1", "above_valence_band_eV": null, "below_conduction_band_eV": null}, {"charges": "+1/0", "above_valence_band_eV": 2.31, "below_conduction_band_eV": 4.96}, {"charges": "0/-1", "above_valence_band_eV": 2.89, "below_conduction_band_eV": 4.38}], "formation_energy_with_fermi_level_at_valence_band_top_eV": {"+3": null, "+2": -0.11, "+1": 1.51, "0": 3.82, "-1": 6.71}, "formation_energy_with_fermi_level_in_mid_gap_eV": 3.07, "growth_for_these_energies": {"favours_the_defect": "most", "chemical_potentials_from_elements_at_0_K_eV": {"S": 0.0, "F": -4.28}, "in_equilibrium_with": ["elemental S", "solid Mg₃(BO₃)₂ from the Materials Project", "solid MgS from the Materials Project"]}, "unpaired_electrons": {"+3": null, "+2": 1, "+1": 0, "0": 1, "-1": 0}, "capture_of_a_carrier": {"charge_before": 0, "captures": "electron", "zero_phonon_line_eV": 4.38, "relaxation_energy_eV": null, "mean_phonon_energy_meV": null, "huang_rhys_factor": null, "classical_barrier_to_nonradiative_capture_eV": null, "emission_peak_if_radiative_eV": null, "emission_width_at_300_K_eV": null}}, "ground_state": {"method": "r²SCAN", "program": "our DFT code", "energy_above_hull_meV_per_atom": 0, "magnetic_order": "none"}, "notes_on_the_results": {"notes": ["Aligned by the mean electrostatic potential, HSE06's valence-band top lies 0.90 eV below r²SCAN's, and its conduction-band bottom 0.21 eV above r²SCAN's, whose gap is 6.15 eV with the supercell's settings. Unless it is said below, a deep level stays put while those edges move, so its depth changes by that edge's shift.", "The formation energies and levels are from single points in our DFT code with r²SCAN, at the same k-point, on the structures that VASP relaxed: the perfect cell's and the defect's at charges of +3, +2, +1, 0 and −1. The elements' energies are our DFT code's too, as the chemical potentials are. The structures, the spins, the orbitals that decide which states count and the relaxation that follows a capture are VASP's. So are r²SCAN's own gap and band edges above, and the energy by which the perfect crystal traps a carrier, which therefore compares only roughly with the energies here.", "At a charge of −1, it has 1 B at 2.03 Å and 3 Mg at 2.24 Å, where F had 3 Mg at 1.98 Å. At a charge of 0, with one unpaired electron and 68% of the atoms' spin on one S, it has 3 Mg at 2.25 to 2.32 Å and 1 B at 2.65 Å, where F had 3 Mg at 1.98 Å and 1 B at 2.53 Å. At a charge of +1, it has 1 O at 1.77 Å, where F had 3 Mg at 1.98 Å (of which 3 Mg are now 2.46 to 2.68 Å away), and lies 1.1 Å off the site, and one Mg atom has moved 1.3 Å away from the defect's site. At a charge of +2, with one unpaired electron and 58% of the atoms' spin on one S, it has 1 O at 1.66 Å, where F had 3 Mg at 1.98 Å (of which 3 Mg are now 2.51 to 3.02 Å away), and lies 1.3 Å off the site, and one Mg atom has moved 1.6 Å away from the defect's site. At a charge of +3, it has 2 O at 1.64 to 1.76 Å, where F had 3 Mg at 1.98 Å (of which 3 Mg are now 2.63 to 3.03 Å away), and lies 1.2 Å off the site, and one Mg atom has moved 1.4 Å away from the defect's site.", "At a charge of 0 the defect can capture an electron from the conduction-band bottom, which frees 4.38 eV. The energy that the atoms then give to phonons is too sensitive to the small forces that were left on the initial structure, so it isn't given, and nor is what follows from it. Any error in HSE06's gap passes into these energies. The electron is taken from its band's edge, though by this method it first traps itself in this crystal, by 0.73 eV, which would lower the zero-phonon line by as much.", "F₂ and O₂ are taken as no richer than at 1000 K and 1 bar, and all else is at 0 K. With the Fermi level near enough to the valence-band top, or less than 0.56 eV below the conduction-band bottom, its energy is below zero, so it would form until it had pushed the Fermi level back.", "The size correction reaches 2.1 eV, so the energy at a charge of +3 is less sure. No charge more positive than +3 was calculated, though it may reach one, so a level may be missing, and the formation energy too high. Only the nearest neighbours are listed, so longer bonds may be left out. HSE06 often makes so wide a gap too narrow, by a few tenths of an eV or, in the widest, by over 2 eV, so levels may lie further from one edge or both than is given, and one just inside the true gap may be missed. The edges' error also passes into the formation energies of charged states, and of those with a shallow or localised carrier.", "With two or more holes, this defect may have a lower structure than the search found, since the atoms around it can then bond or move in more ways than were tried. So the values that this is likeliest to change aren't given, and the others are for the structures that were found."]}, "run_times": {"this_property": ["Our DFT code, r²SCAN single point (72 atoms, 16 k-points): 11 s on 16 vCPUs (AMD EPYC).", "Our DFT code, r²SCAN single point, 6 runs (144 atoms, 1 k-point): from 31 s (charged cell) to 3.9 min (spin-polarised) on 4 vCPUs (Intel Xeon), summing to 11 min.", "Our DFT code, HSE06 single point with band energies (72 atoms, 8 k-points, bands at 1 k-point): 3.1 min on 32 vCPUs (AMD EPYC).", "Our DFT code, r²SCAN single point with band energies (72 atoms, 32 k-points, bands at 4 k-points): 20 s on 16 vCPUs (AMD EPYC).", "Our DFT code, r²SCAN DFPT Γ-point phonons, permittivity and Born charges with their ground state (72 atoms, 16 k-points, further k-points of its own for the field's response): 5.1 min on 16 vCPUs (AMD EPYC).", "pydefect, finite-size charge corrections, 19 runs: 2 to 4 s each on 4 vCPUs, summing to 61 s.", "Its runs, timed or not, include those on the perfect crystal, and any on an element, but not those behind its hull of competing phases."]}}